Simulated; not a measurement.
{"formula": "Mg4SnSi", "space_group": "R-3m", "property": "infrared spectrum", "method": {"name": "r²SCAN, from the harmonic vibrations at Γ and the Born charges", "program": "dft", "known_error": "In our tests of r²SCAN on 200 measured infrared and Raman lines of 41 crystals, half of the frequencies were within 1.6% and nine in ten within 7%, soft ones worst, but no intensity was compared with a measurement."}, "notes": ["By symmetry, the optical modes are 2A1g + 2Eg, seen in Raman spectra alone; and 3A2u + 3Eu, seen in infrared spectra alone.", "Only a few kinds of bond are examined in naming a mode's motion, so it may also stretch others.", "The lines are at their harmonic, transverse frequencies. Stability away from Γ wasn't calculated. Intensities are areas, averaged over directions and for a mole of the formula as it's written. A relative one has the largest as 100, and is null where symmetry forbids the line. Brackets give the direction of the field that is absorbed. Only the main shares of the kinetic energy are given.", "The remaining notes are on the crystal's structure and ground state.", "With spin–orbit coupling a gap in r²SCAN is usually too narrow, so it needn't be nearer the real one than the gap without."], "caution": "Some of these results are doubtful; see the notes after them.", "structure": {"cell": {"a": 4.636, "c": 22.674}, "sites": [["Mg", "6c", 0, 0, 0.1283], ["Mg", "6c", 0, 0, 0.3788], ["Sn", "3a", 0, 0, 0], ["Si", "3b", 0, 0, 0.5]], "relaxed_in": "r²SCAN", "starting_structure": "a calculated one from the Materials Project"}, "values": {"infrared_active_lines": 6, "strongest_line_cm-1": null}, "ground_state": {"method": "r²SCAN", "program": "dft", "energy_above_hull_meV_per_atom": 20, "magnetic_order": "none"}, "notes_on_the_results": {"notes": ["In r²SCAN the gap is only 0.19 eV, under the 0.3 eV that we ask of an infrared spectrum. So the spectrum's numbers are only as calculated, and none but the number of lines counts as a value.", "The second strongest line, at 226 cm⁻¹, is 92% as strong as the strongest, so a small error could make them change places.", "The Born charges, as means over directions and each element's atoms, are 1.83 for Mg, −3.50 for Sn and −3.81 for Si.", "Spin–orbit coupling more than halves the gap in r²SCAN, so these values, which leave it out, may be far off.", "The remaining notes are on the crystal's structure and ground state.", "In r²SCAN, a gap as narrow as this crystal's is often half the real one, or less."]}, "run_times": {"this_property": ["r²SCAN DFPT Γ-point phonons, permittivity and Born charges with their ground state (6 atoms, 196 k-points, 11×11×11 k-mesh for the density and further k-points of its own for the field's response): 95 s on 16 vCPUs (Intel Xeon)."]}}